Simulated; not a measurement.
{"material": "amorphous TeO₂", "defect": "Cl in place of O", "method": "These results are calculated by density functional theory, in the hybrid HSE06 unless a key names another functional. The film is modelled by 6 periodic cells, with no surface, which were chosen from 8 for a low energy and a wide gap. First the learned potential PET-MAD-S 1.6 quenched them from the melt at about 50 K/ps, with springs to keep hot anions from pairing. r²SCAN then aged each by keeping whichever of over 100 local disturbances lowered it, and r²SCAN+rVV10 relaxed it to zero stress. Plain r²SCAN then relaxed its atoms once more. Each site is a random O atom of a cell. The film only relaxes about the defect, and isn't melted or annealed with it, so an impurity that was there during growth may be bonded otherwise. Our plane-wave PAW DFT code relaxed each charge at fixed volume and spin, first in r²SCAN (500 eV) from distorted starts and from the neighbouring charges' structures, and then in HSE06 (450 eV) from the best of those, at Γ. Spin–orbit coupling and zero-point motion are left out. Charged cells have Kumagai and Oba's correction, and vertical levels that of Gake et al., both in our own code, with the film's dielectric constants from perturbation theory in r²SCAN, at Γ in one to three of its cells.", "known_error": "In our tests, mostly on vacancies, H and main-group guests in oxides and nitrides, a site's thermodynamic level in HSE06 moved by 0.05 eV in VASP at the same structures (root mean square), by 0.2 in a cell four times as large, and by 0.2 with 60% more starts, which moved a mean of six sites by 0.1. Most hardly moved, and a few by 1 eV or more. Those starts moved HSE06's vertical levels by 0.4 eV, and formation energies in both HSE06 and r²SCAN by 0.2, apart from two sites in Si₃N₄. Where we compared them, HSE06's gaps of such cells lay from about 1.5 eV under measured ones (SiO₂ and AlN) to about 1 over (Nb₂O₅), so whether a level near an edge is in a real film's gap isn't settled.", "check_against_measurements": "In HSE06, eleven vertical levels in amorphous oxides were 0.9 eV from measured absorption, photoemission and detrapping energies (root mean square), which misses our bar of 0.6, though an absorption also has the attraction that these leave out. The error in a change was 1.2 eV, against 2.1 for predicting none. HSE06's thermodynamic levels in two silicate glasses failed against redox potentials in melts: under 80% of pairs were in order, and changes were worse than predicting none. A melt compensates each charge and these cells don't, and the errors follow the defect's charge, by about 1 eV for each unit.", "definitions": "A level is the Fermi level at which two relaxed charges are equal in energy, whatever barrier lies between them. A vertical level keeps the atoms of its first charge, and has no attraction between electron and hole. Each method's edges are its own highest filled and lowest empty levels of the same cell with nothing added. They can be tail states, and they and the film's own traps can lie on the miscoordinated atoms that a fast quench leaves. U is the level at which a charge gains an electron less that at which it loses one. It is given only at sites where every carrier is on or beside the defect, so its mean needn't be the difference of the mean levels. A carrier counts as spread if under about half of it lies in a sphere of 15 atoms' volume. So small a cell can't hold a shallow, hydrogen-like state. A state with no unpaired electron is spin-restricted. Each method has its own state of each charge, which is the lowest that it found, except that one with a spread carrier has to be 0.7 eV lower to count, and one with a carrier trapped elsewhere 0.5 eV. Charges that weren't tried can be lower, as the film itself can trap further carriers. A bond is any contact within 0.45 Å of the covalent radii's sum that no third atom bridges at over 80°. Formation energies have the Fermi level at the method's own valence edge, and exchange atoms with Cl₂ molecules and O₂ molecules. They leave out what the glass itself gained, where undoing the defect shows a gain. An atom's spin or share is that in its Voronoi cell.", "charges_tried": ["+1", "0", "−1"], "site": "6 of 6", "place_angstrom": [11.5, 9.58, 4.54], "bonds_of_the_O_that_was_there_in_r2scan": "Te at 1.87, Te at 2.43 Å", "the_host_cells_atoms_by_number_of_bonds_in_r2scan": {"O": {"1": 6, "2": 59, "3": 3}, "Te": {"3": 7, "4": 23, "5": 4}}, "structure_before_relaxing_made_from_the_r2scan_host": {"lattice_angstrom": [[11.893, 0.335, 0.009], [0.335, 11.0, 0.235], [0.012, 0.231, 12.333]], "positions_angstrom": {"O1": [7.55, 8.55, 1.08], "O2": [6.77, 0.76, 7.57], "O3": [0.49, 6.57, 5.17], "O4": [11.77, 10.83, 11.58], "O5": [7.14, 11.31, 1.65], "O6": [11.79, 1.25, 8.59], "O7": [9.92, 4.62, 5.18], "O8": [5.36, 3.52, 10.26], "O9": [9.12, 1.61, 8.93], "O10": [6.45, 7.18, 3.12], "O11": [2.31, 1.28, 10.06], "O12": [8.0, 2.45, 2.32], "O13": [5.99, 5.73, 5.47], "O14": [1.18, 7.8, 7.3], "O15": [2.62, 2.95, 5.1], "O16": [5.87, 5.89, 0.74], "O17": [2.37, 4.57, 7.22], "O18": [4.67, 8.47, 11.64], "O19": [0.33, 5.23, 8.66], "O20": [9.49, 1.94, 4.45], "O21": [5.15, 10.5, 9.87], "O22": [4.75, 3.03, 7.01], "O23": [12.02, 5.08, 3.08], "O24": [9.6, 10.71, 3.03], "O25": [7.17, 8.66, 9.95], "O26": [8.67, 8.79, 7.75], "O27": [10.53, 3.58, 7.85], "O28": [7.69, 4.19, 4.2], "O29": [2.49, 6.7, 11.8], "O30": [4.27, 6.38, 3.49], "O31": [3.87, 4.59, 1.78], "O32": [3.88, 9.08, 4.12], "O33": [2.95, 2.08, 1.41], "O34": [7.34, 9.42, 3.81], "O35": [8.97, 10.5, 5.77], "O36": [11.97, 7.04, 1.03], "O37": [1.68, 7.37, 3.15], "O38": [3.4, 7.02, 5.8], "O39": [10.39, 8.61, 10.47], "O40": [5.71, 2.93, 1.18], "O41": [11.02, 10.19, 7.47], "O42": [5.98, 11.1, 5.32], "O43": [7.02, 6.63, 7.92], "O44": [2.05, 9.34, 12.25], "O45": [8.48, 6.97, 4.86], "O46": [4.93, 9.66, 1.68], "O47": [6.75, 1.27, 10.22], "O48": [10.68, 5.1, 12.23], "O49": [0.17, 1.71, 5.9], "O50": [1.97, 10.31, 7.0], "O51": [6.76, 5.85, 10.38], "O52": [2.38, 4.11, 10.01], "O53": [2.14, 0.41, 4.41], "O54": [8.4, 6.03, 1.86], "O55": [5.5, 9.28, 7.5], "O56": [9.94, 6.26, 7.27], "O57": [1.45, 4.14, 0.64], "O58": [4.45, 5.66, 8.64], "O59": [4.56, 1.49, 11.74], "O60": [11.83, 10.4, 1.81], "O61": [11.96, 3.03, 10.88], "O62": [12.06, 2.37, 2.12], "O63": [8.02, 4.12, -0.04], "O64": [9.77, 2.14, 0.13], "O65": [2.4, 10.34, 2.27], "O66": [8.94, 10.88, 11.44], "O67": [3.01, 8.86, 9.11], "Te68": [5.48, 11.16, 7.09], "Te69": [7.69, 6.2, 12.4], "Te70": [3.32, 7.79, 0.53], "Te71": [5.19, 7.44, 4.88], "Te72": [11.39, 11.17, 3.56], "Te73": [8.03, 11.14, 4.19], "Te74": [7.47, 2.13, 0.58], "Te75": [11.85, 6.94, 3.16], "Te76": [4.01, 3.16, 0.29], "Te77": [0.59, 5.75, 12.0], "Te78": [1.16, 2.48, 9.3], "Te79": [8.04, 5.36, 5.77], "Te80": [1.28, 10.76, 0.58], "Te81": [9.39, 3.54, 3.5], "Te82": [11.35, 5.13, 6.92], "Te83": [6.1, 4.81, 8.95], "Te84": [4.83, 1.62, 9.88], "Te85": [1.46, 3.27, 2.43], "Te86": [3.81, 4.18, 5.95], "Te87": [10.31, 9.65, 11.97], "Te88": [1.27, 9.33, 8.45], "Te89": [10.04, 9.01, 6.4], "Te90": [10.11, 3.62, 11.16], "Te91": [8.23, 7.83, 2.92], "Te92": [1.81, 8.01, 5.26], "Te93": [4.98, 8.68, 9.41], "Te94": [2.32, 5.6, 8.85], "Te95": [10.45, 1.68, 7.33], "Te96": [3.95, 10.72, 3.24], "Te97": [8.3, 7.42, 9.07], "Te98": [8.28, 11.15, 9.47], "Te99": [6.38, 9.96, 0.51], "Te100": [1.98, 1.24, 6.09], "Te101": [5.51, 5.2, 2.56], "Cl102": [11.5, 9.58, 4.54]}}, "gap_in_hse06_ev": 3.91, "gap_in_r2scan_ev": 3.09, "levels": [{"charges": "+1/0", "above_valence_edge_in_hse06_ev": 2.56, "below_conduction_edge_in_hse06_ev": 1.35, "above_valence_edge_in_r2scan_ev": 2.09, "notes_on_hse06": ["Here the spin changes on the atoms beside the Cl, and hardly on the Cl itself."]}, {"charges": "0/−1", "above_valence_edge_in_hse06_ev": 2.35, "below_conduction_edge_in_hse06_ev": 1.56, "above_valence_edge_in_r2scan_ev": 1.91, "notes_on_hse06": ["Here a carrier lies mainly on the film's atoms beyond the defect's first neighbours at charge −1, in a trap that the film has anyway or that the defect made."]}, {"charges": "+1/−1", "above_valence_edge_in_hse06_ev": 2.45, "below_conduction_edge_in_hse06_ev": 1.46, "above_valence_edge_in_r2scan_ev": 2.0, "notes_on_hse06": ["Here a carrier lies mainly on the film's atoms beyond the defect's first neighbours at charge −1, in a trap that the film has anyway or that the defect made."]}], "vertical_levels": [{"from_charge": "0", "to_charge": "+1", "above_valence_edge_in_hse06_ev": 1.07, "below_conduction_edge_in_hse06_ev": 2.84}, {"from_charge": "0", "to_charge": "−1", "above_valence_edge_in_hse06_ev": 3.6, "below_conduction_edge_in_hse06_ev": 0.31}], "states_in_hse06": [{"charge": "+1", "unpaired_electrons": 0, "lowest_of_the_charges_tried_at_fermi_levels": "below 2.45 eV", "formation_energy_in_hse06_ev": -0.36, "formation_energy_in_r2scan_ev": 0.01, "correction_included_in_hse06_ev": 0.12, "bonds_of_the_added_Cl": "Te at 2.36 Å", "unpaired_electrons_tried_in_either_method": [0], "starts": {"HSE06": 2, "r²SCAN": 10}, "largest_force_ev_per_angstrom": 0.037, "relaxed_positions_of_atoms_that_moved_over_0.15_angstrom": {"O3": [0.98, 7.0, 4.72], "O4": [11.9, 10.61, 11.41], "O5": [6.96, 11.32, 1.65], "O6": [11.65, 1.3, 8.69], "O9": [8.98, 1.67, 8.72], "O16": [6.02, 5.9, 0.71], "O18": [4.64, 8.43, 11.47], "O20": [9.67, 2.0, 4.24], "O21": [5.08, 10.47, 9.67], "O23": [11.94, 5.51, 2.98], "O24": [9.42, 10.57, 3.04], "O25": [7.05, 8.56, 9.97], "O26": [8.49, 8.68, 7.69], "O31": [3.93, 4.78, 1.62], "O33": [2.91, 2.27, 1.64], "O35": [8.76, 10.52, 5.81], "O36": [11.65, 7.08, 0.72], "O37": [1.97, 7.2, 2.18], "O38": [3.55, 7.16, 5.94], "O39": [10.29, 8.55, 10.33], "O41": [10.78, 10.22, 7.6], "O44": [2.15, 9.24, 12.33], "O48": [10.58, 5.06, 12.07], "O49": [0.29, 1.87, 6.07], "O50": [1.98, 10.43, 7.25], "O51": [6.92, 5.73, 10.37], "O53": [2.42, 0.39, 4.62], "O55": [5.51, 9.21, 7.32], "O57": [1.29, 4.21, 0.69], "O58": [4.48, 5.6, 8.8], "O60": [11.77, 10.37, 1.66], "O62": [12.08, 2.8, 2.74], "O64": [9.99, 2.02, 0.24], "O66": [9.1, 10.97, 11.24], "O67": [2.85, 8.8, 9.31], "Te69": [7.84, 6.11, 12.4], "Te70": [3.3, 7.59, 0.53], "Te72": [10.84, 11.79, 2.88], "Te73": [7.78, 11.09, 4.26], "Te74": [7.33, 2.1, 0.64], "Te75": [12.13, 7.36, 2.76], "Te77": [0.47, 5.7, 11.88], "Te80": [1.28, 10.61, 0.5], "Te81": [9.43, 3.72, 3.49], "Te85": [1.46, 3.73, 2.6], "Te87": [10.31, 9.62, 11.8], "Te88": [1.24, 9.38, 8.6], "Te89": [9.86, 9.08, 6.48], "Te90": [10.11, 3.43, 11.2], "Te92": [2.06, 8.29, 5.55], "Te93": [4.92, 8.61, 9.54], "Te100": [2.08, 1.37, 6.16], "Cl102": [11.87, 10.65, 4.67]}}, {"charge": "0", "unpaired_electrons": 1, "carriers": "on or beside the defect", "formation_energy_in_hse06_ev": 2.2, "formation_energy_in_r2scan_ev": 2.1, "bonds_of_the_added_Cl": "Te at 2.73, Te at 2.73, Te at 2.79 Å", "atoms_with_most_spin": [{"atom": "Te72", "spin": 0.61, "from_the_added_atom_angstrom": 2.8, "bonds": "O at 1.93, O at 2.14, O at 2.17, O at 2.47, Cl at 2.79 Å"}, {"atom": "Cl102", "spin": 0.11}], "other_minima": [{"uncorrected_energy_over_this_in_hse06_ev": 0.06, "unpaired_electrons": 1}], "unpaired_electrons_tried_in_either_method": [1], "starts": {"HSE06": 2, "r²SCAN": 19}, "largest_force_ev_per_angstrom": 0.029, "relaxed_positions_of_atoms_that_moved_over_0.15_angstrom": {"O2": [6.59, 0.85, 7.65], "O3": [1.16, 6.89, 4.75], "O4": [11.94, 10.6, 11.41], "O6": [11.65, 1.25, 8.67], "O9": [8.98, 1.66, 8.77], "O11": [2.2, 1.15, 10.06], "O18": [4.68, 8.35, 11.49], "O20": [9.67, 2.01, 4.21], "O23": [11.98, 5.53, 3.01], "O24": [9.56, 10.56, 3.17], "O25": [7.01, 8.54, 10.01], "O26": [8.41, 8.7, 7.75], "O31": [3.93, 4.79, 1.63], "O33": [2.9, 2.3, 1.59], "O35": [8.76, 10.55, 5.85], "O36": [11.66, 7.13, 0.79], "O37": [2.01, 7.21, 2.2], "O38": [3.65, 7.1, 6.01], "O39": [10.42, 8.42, 10.46], "O41": [10.63, 10.26, 7.76], "O42": [6.07, 11.21, 5.25], "O43": [6.93, 6.51, 7.92], "O44": [2.21, 9.23, 12.32], "O48": [10.56, 5.13, 12.03], "O50": [2.06, 10.39, 7.34], "O51": [6.88, 5.75, 10.32], "O52": [2.4, 3.96, 9.95], "O53": [2.37, 0.33, 4.61], "O55": [5.5, 9.3, 7.32], "O57": [1.26, 4.25, 0.67], "O58": [4.42, 5.61, 8.83], "O60": [11.85, 10.32, 1.66], "O62": [12.08, 2.85, 2.67], "O66": [9.11, 10.87, 11.21], "O67": [2.82, 8.78, 9.44], "Te70": [3.34, 7.58, 0.56], "Te72": [11.02, 11.81, 2.95], "Te75": [12.2, 7.38, 2.86], "Te77": [0.45, 5.8, 11.9], "Te80": [1.33, 10.59, 0.51], "Te81": [9.42, 3.72, 3.44], "Te85": [1.48, 3.76, 2.55], "Te88": [1.26, 9.35, 8.65], "Te89": [9.83, 9.11, 6.55], "Te92": [2.14, 8.25, 5.62], "Te93": [4.92, 8.63, 9.58], "Te97": [8.14, 7.32, 9.09], "Cl102": [11.84, 10.07, 4.98]}}, {"charge": "−1", "unpaired_electrons": 0, "carriers": "some trapped elsewhere in the film", "lowest_of_the_charges_tried_at_fermi_levels": "above 2.45 eV", "formation_energy_in_hse06_ev": 4.54, "formation_energy_in_r2scan_ev": 4.01, "correction_included_in_hse06_ev": 0.03, "bonds_of_the_added_Cl": "Te at 2.64 Å", "shortest_new_or_shortened_unbridged_contacts_between_the_films_cations": ["Te86–Te101 at 3.05 Å"], "trapped_pairs": [{"what": "a pair of electrons", "mainly_on": [{"atom": "Te101", "share": 0.45, "from_the_added_atom_angstrom": 7.2, "bonds": "O at 1.97, O at 2.04, O at 2.30, Te at 3.05 Å"}, {"atom": "Te86", "share": 0.12, "from_the_added_atom_angstrom": 6.5, "bonds": "O at 1.83, O at 1.88, O at 2.07, Te at 3.05 Å"}]}], "other_minima": [{"uncorrected_energy_over_this_in_hse06_ev": 0.05, "unpaired_electrons": 0}, {"uncorrected_energy_over_this_in_hse06_ev": 0.35, "unpaired_electrons": 0}], "unpaired_electrons_tried_in_either_method": [0, 2], "starts": {"HSE06": 4, "r²SCAN": 28}, "largest_force_ev_per_angstrom": 0.022, "relaxed_positions_of_atoms_that_moved_over_0.15_angstrom": {"O2": [7.07, 1.07, 7.43], "O3": [0.46, 6.47, 5.52], "O4": [11.97, 10.08, 11.36], "O5": [7.01, 11.23, 1.97], "O6": [12.04, 0.69, 8.47], "O7": [10.16, 4.73, 5.04], "O8": [5.23, 3.76, 10.06], "O9": [9.41, 1.48, 9.08], "O10": [6.33, 7.46, 3.17], "O11": [2.88, 2.27, 10.52], "O12": [8.21, 2.76, 2.12], "O13": [5.98, 5.45, 5.35], "O14": [2.52, 7.82, 8.38], "O15": [2.37, 2.77, 5.57], "O16": [5.42, 5.8, 0.35], "O17": [2.16, 4.74, 7.56], "O18": [4.36, 8.28, 11.33], "O19": [0.37, 6.42, 8.32], "O20": [10.07, 2.19, 3.96], "O21": [4.98, 10.74, 10.54], "O22": [4.57, 3.41, 7.23], "O23": [12.74, 4.71, 3.45], "O24": [9.73, 11.25, 2.61], "O25": [6.67, 8.84, 9.67], "O26": [8.17, 9.07, 7.4], "O27": [11.28, 3.14, 8.21], "O28": [7.94, 4.02, 4.3], "O29": [2.66, 6.18, 12.13], "O30": [4.28, 6.14, 3.7], "O31": [3.58, 4.09, 2.22], "O32": [3.7, 8.85, 3.8], "O33": [3.1, 1.82, 1.23], "O34": [8.01, 9.39, 3.81], "O35": [9.31, 10.9, 5.48], "O36": [11.95, 6.53, 1.41], "O37": [1.75, 6.95, 3.35], "O38": [3.36, 7.22, 5.81], "O39": [10.1, 8.02, 10.94], "O40": [5.77, 3.02, 1.3], "O41": [10.71, 10.11, 7.56], "O42": [6.37, 10.84, 5.23], "O43": [6.8, 6.78, 7.51], "O44": [2.0, 8.69, 12.86], "O45": [8.37, 6.83, 4.76], "O46": [4.77, 9.7, 1.45], "O47": [6.89, 1.44, 10.14], "O48": [10.87, 4.68, 12.27], "O49": [0.23, 1.21, 5.9], "O50": [1.77, 9.85, 6.9], "O51": [6.79, 6.02, 9.94], "O52": [0.88, 4.21, 10.09], "O53": [2.48, 0.2, 4.58], "O54": [7.93, 5.89, 1.72], "O55": [5.03, 10.37, 7.73], "O56": [9.89, 6.38, 7.05], "O57": [1.46, 3.79, 0.75], "O58": [4.34, 5.98, 8.57], "O59": [5.01, 1.79, 11.76], "O60": [11.82, 10.84, 1.34], "O61": [11.95, 2.25, 10.85], "O62": [11.83, 2.35, 1.97], "O63": [7.72, 4.14, -0.38], "O64": [9.52, 2.12, -0.2], "O65": [2.25, 10.55, 2.28], "O66": [9.05, 10.65, 11.35], "O67": [2.63, 10.15, 9.57], "Te68": [5.83, 11.76, 6.74], "Te69": [7.21, 6.21, 12.26], "Te70": [3.67, 7.3, 0.55], "Te71": [5.38, 7.19, 4.89], "Te72": [11.51, 11.77, 3.1], "Te73": [8.18, 11.24, 3.9], "Te74": [7.51, 2.39, 0.44], "Te75": [11.93, 6.43, 3.39], "Te77": [0.63, 5.49, 12.18], "Te78": [1.27, 2.52, 9.43], "Te79": [8.46, 5.29, 5.8], "Te80": [1.46, 10.25, 0.26], "Te81": [9.49, 3.8, 3.23], "Te82": [11.64, 5.66, 6.91], "Te83": [5.88, 4.91, 8.65], "Te84": [4.78, 1.78, 9.88], "Te85": [1.74, 2.91, 2.45], "Te86": [3.45, 4.23, 6.03], "Te87": [10.29, 9.4, 12.07], "Te88": [1.15, 9.41, 8.64], "Te89": [9.69, 9.22, 6.3], "Te90": [10.39, 3.43, 10.92], "Te91": [8.15, 7.64, 2.78], "Te92": [2.11, 8.15, 4.84], "Te93": [4.56, 9.27, 9.47], "Te94": [2.31, 6.06, 8.97], "Te95": [10.67, 1.53, 7.41], "Te96": [3.9, 10.62, 3.08], "Te97": [7.81, 7.61, 8.82], "Te99": [6.43, 10.11, 0.61], "Te100": [2.01, 0.83, 6.27], "Te101": [5.15, 4.39, 3.49], "Cl102": [11.2, 8.95, 3.61]}}]}